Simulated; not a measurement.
{"formula": "BaCa2Sb2", "space_group": "P-3m1", "property": "lattice thermal conductivity", "of": {"temperature_K": 300}, "method": {"name": "the phonons' Boltzmann equation with three-phonon, four-phonon and isotope scattering, and wave-like tunnelling between branches, on forces from r²SCAN+rVV10", "program": "The DFT code, phono3py 4.13 and FourPhonon 1.3, with our own scripts for the force constants", "known_error": "In our test of r²SCAN near 300 K on 44 crystals that are bonded in three dimensions, it lay typically 13% above single crystals' measured values and 50% above polycrystals', and one in ten was off by a factor of 2."}, "notes": ["The crystal is taken as perfectly ordered, and any mixing of its elements on one kind of site, as in a solid solution, would usually lower the conductivity, and greatly if their masses differ widely.", "The conductivity is a mean over directions, for the perfect lattice as it is at 0 K, whether or not that survives to this temperature.", "The force constants were fitted to the forces in 114 randomly displaced supercells, with Born charges found by perturbation theory with r²SCAN.", "The strongest bonds set the cubic forces' share, which says little of a loosely held atom.", "The carriers' medians are weighted by the heat that each mode carries, and that of the free path needn't be the product of the other two. These medians follow whichever modes still carry the heat, so more scattering can raise them.", "Branches are counted from the lowest at each wavevector.", "The phonons' mesh has 2,601 wavevectors, and a listed mode's share of the heat is that of all its equivalent wavevectors together. The modes nearest Γ also stand for the longer waves that the mesh misses, so their shares, and those of the lowest frequencies, depend on the mesh.", "Tunnelling between branches is in the conductivity, and is left out of the shares of the heat and of the medians.", "The grains' walls are taken to scatter every phonon. The values by axis within one grain have the bulk crystal's tunnelling.", "Wavevectors q are in the reciprocal axes of the conventional cell.", "The values leave out spin–orbit coupling.", "The remaining notes are on the crystal's structure and ground state.", "The gap in r²SCAN+rVV10 is typically 20 to 30% too narrow, by our tests."], "values": {"conductivity_W_per_m_K": 3.4, "conductivity_by_axis_W_per_m_K": {"a": 3.3, "b": 3.3, "c": 3.6}, "isotopically_pure_conductivity_W_per_m_K": 3.4, "conductivity_in_100_nm_grains_W_per_m_K": 2.3, "conductivity_by_axis_within_one_100_nm_grain_W_per_m_K": {"a": 2.2, "b": 2.2, "c": 2.4}, "frequency_below_which_heat_is_carried_in_100_nm_grains_cm-1": {"50%": 52, "90%": 81}, "percent_of_heat_by_the_lowest_three_branches_in_100_nm_grains": 75, "lattice_thermal_diffusivity_mm2_per_s": 3.3, "isochoric_heat_capacity_MJ_per_m3_K": 1.04, "heat_carriers": {"median_free_path_nm": 35, "median_speed_km_per_s": 1.8, "median_lifetime_ps": 17, "percent_of_heat_capacity_that_carries_half_the_heat": 2.5}, "frequency_below_which_heat_is_carried_cm-1": {"50%": 47, "90%": 74}, "percent_of_heat_by_frequency_cm-1": {"0 to 10": 1, "10 to 20": 13, "20 to 30": 12, "30 to 40": 14, "40 to 50": 16, "50 to 60": 19, "60 to 70": 11, "70 to 80": 6, "80 to 90": 3, "over 90": 5}, "percent_of_heat_by_branch": {"1": 26, "2": 29, "3": 26, "4": 5, "5": 7, "6": 1, "7 to 15": 6}, "modes_that_carry_the_most_heat": [{"branch": 2, "at": "q = (1/17, 0, 1/9)", "equivalent_wavevectors": 6, "frequency_cm-1": 14, "speed_km_per_s": 2.3, "lifetime_ps": 210, "percent_of_heat": 2.5}, {"branch": 3, "at": "q = (1/17, 0, 0)", "equivalent_wavevectors": 6, "frequency_cm-1": 17, "speed_km_per_s": 3.8, "lifetime_ps": 50, "percent_of_heat": 1.9}, {"branch": 1, "at": "q = (1/17, 0, 1/9)", "equivalent_wavevectors": 6, "frequency_cm-1": 12, "speed_km_per_s": 1.8, "lifetime_ps": 210, "percent_of_heat": 1.7}, {"branch": 1, "at": "q = (1/17, 0, 0)", "equivalent_wavevectors": 6, "frequency_cm-1": 9, "speed_km_per_s": 2.0, "lifetime_ps": 140, "percent_of_heat": 1.5}, {"branch": 3, "at": "q = (0, 1/17, 1/9)", "equivalent_wavevectors": 6, "frequency_cm-1": 24, "speed_km_per_s": 3.8, "lifetime_ps": 41, "percent_of_heat": 1.4}, {"branch": 2, "at": "q = (1/17, 0, 0)", "equivalent_wavevectors": 6, "frequency_cm-1": 11, "speed_km_per_s": 2.5, "lifetime_ps": 82, "percent_of_heat": 1.4}, {"branch": 3, "at": "q = (0, 0, 1/9)", "equivalent_wavevectors": 2, "frequency_cm-1": 15, "speed_km_per_s": 3.3, "lifetime_ps": 120, "percent_of_heat": 1.3}, {"branch": 1, "at": "q = (0, 1/17, 1/9)", "equivalent_wavevectors": 6, "frequency_cm-1": 12, "speed_km_per_s": 1.9, "lifetime_ps": 120, "percent_of_heat": 1.1}], "heat_capacity_weighted_anharmonic_linewidth_percent_of_frequency": 1.2, "cubic_forces_at_classical_thermal_displacements_percent_of_harmonic": 20, "four_phonon_percent_of_heat_carrying_phonons_scattering": 10, "tunnelling_percent_of_conductivity": 1}, "structure": {"cell": {"a": 5.167, "c": 8.324}, "sites": [["Ba", "1a", 0, 0, 0], ["Ca", "2d", "1/3", "2/3", 0.3628], ["Sb", "2d", "1/3", "2/3", 0.7496]], "relaxed_in": "r²SCAN+rVV10", "starting_structure": "a calculated one, made by putting other elements into a structure from the Materials Project or the Crystallography Open Database and relaxing it with the learned potential PET-OMat"}, "ground_state": {"method": "r²SCAN+rVV10", "program": "dft", "energy_above_hull_meV_per_atom": 0, "magnetic_order": "none"}, "notes_on_the_results": {"notes": ["The conductivity would be 13% higher without four-phonon scattering, and 2% lower in the relaxation-time approximation.", "Our own correction for the longest sound waves, which phono3py's mesh samples poorly, gives 6% of the conductivity.", "By the fitted force constants, the lowest optical mode at Γ is 74 cm⁻¹, moving the atoms mostly perpendicular to c, with 86% of its kinetic energy on Sb and 14% on Ca; and the lowest mode of the waves that double the cell, at A, is 44 cm⁻¹, moving the atoms mostly perpendicular to c, with 56% of its kinetic energy on Ba and 37% on Sb.", "A separate calculation of its harmonic spectrum, by frozen waves, found no imaginary mode at its own wavevectors."]}, "run_times": {"this_property": ["Drawing of randomly displaced supercells: 1 s on 4 vCPUs (Intel Xeon).", "r²SCAN+rVV10 single point, 80 runs: from 8 s (30 atoms, 2×2×2 k-mesh) to 18 s (30 atoms, 12 k-points) on 16 vCPUs (AMD EPYC), summing to 17 min.", "r²SCAN+rVV10 single point, 38 runs (20 atoms): from 17 s to 24 s (both of those: 2×2×2 k-mesh) on 4 vCPUs (AMD EPYC), summing to 13 min.", "r²SCAN DFPT permittivity and Born charges with their ground state (5 atoms, 108 k-points, further k-points of its own for the field's response): 22 s on 4 vCPUs (AMD EPYC).", "phono3py and FourPhonon, phonon Boltzmann transport with three-phonon scattering and randomly sampled four-phonon processes, after a fit of force constants to given forces (5 atoms, 2,601 three-phonon q-points): 2.5 min on 16 vCPUs (Intel Xeon).", "Together these used 6.0 vCPU-hours."]}}